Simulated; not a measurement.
{"formula": "Bi3Ga5O12", "space_group": "Ia-3d", "property": "point defect", "of": {"defect": "interstitial Bi"}, "method": {"name": "r²SCAN supercell at one k-point, searched from several starting structures in PBEsol, corrected for its size, and set against HSE06's band edges", "program": "VASP 6.6.1, with our DFT code for the band edges and the permittivity, and pydefect 0.10.1 for the correction"}, "notes": ["Each charge's spin was chosen at a k-point that splits degenerate levels, and in PBEsol unless another came close there, so a higher one may be the true one. Only its likeliest places were calculated, so a lower one may have been missed. Only the nearest neighbours are listed, so longer bonds may be left out. In such a compound of Bi, HSE06's gap may be too wide as well as too narrow, and the levels' depths err with it. The edges' error also passes into the formation energies of charged states, and of those with a shallow or localised carrier.", "The remaining notes are on the crystal's structure and ground state.", "With spin–orbit coupling a gap in r²SCAN is usually too narrow, so it needn't be nearer the real one than the gap without."], "caution": "Some of these results are doubtful; see the notes after them.", "values": {"host_band_gap_eV": 4.41, "stable_charges": [3, 1, -1], "further_charges_may_be_stable": true, "transition_levels": [{"charges": "+3/+1", "above_valence_band_eV": 2.6, "below_conduction_band_eV": 1.81}, {"charges": "+1/-1", "above_valence_band_eV": 3.25, "below_conduction_band_eV": 1.16}], "formation_energy_with_fermi_level_at_valence_band_top_eV": {"+3": -0.86, "+2": 2.2, "+1": 4.34, "0": 7.69, "-1": 10.84}, "formation_energy_with_fermi_level_in_mid_gap_eV": 5.75, "growth_for_these_energies": {"favours_the_defect": "most", "chemical_potentials_from_elements_at_0_K_eV": {"Bi": 0.0}, "in_equilibrium_with": ["the phases into which the crystal would decompose, in its place", "elemental Bi"]}, "opposite_growth": {"chemical_potentials_from_elements_at_0_K_eV": {"Bi": -1.56}, "in_equilibrium_with": ["the phases into which the crystal would decompose, in its place", "O₂ gas at 1000 K and 1 bar", "solid Bi₂O₃ from the Materials Project"], "adds_to_formation_energy_eV": 1.56}, "capture_of_a_carrier": {"charge_before": 2, "captures": "electron", "zero_phonon_line_eV": 2.27, "relaxation_energy_eV": 1.2, "mean_phonon_energy_meV": 41, "huang_rhys_factor": null, "classical_barrier_to_nonradiative_capture_eV": 0.24, "emission_peak_if_radiative_eV": 1.07, "emission_width_at_300_K_eV": 0.64}}, "structure": {"cell": {"a": 12.534}, "sites": [["Bi", "24c", 0.125, 0, 0.25], ["Ga", "16a", 0, 0, 0], ["Ga", "24d", 0.375, 0, 0.25], ["O", "96h", 0.0311, 0.0514, 0.6478]], "relaxed_in": "r²SCAN", "starting_structure": "a calculated one from the Alexandria database"}, "ground_state": {"method": "r²SCAN", "program": "our DFT code", "energy_above_hull_meV_per_atom": 25, "magnetic_order": "none"}, "notes_on_the_results": {"notes": ["Charges from +3 to −1 were calculated, in a supercell of 80 atoms whose images lie 10.9 Å apart. There, at one mean-value k-point, away from Γ, VASP relaxed 19 defect structures with PBEsol, and then, with r²SCAN, the best at each charge that the defect held. A relaxation stops, often at its first step in the second functional, once it is predicted to gain under 4 meV more in the first or 8 meV in the second, and that gain is counted. One that runs out of steps may have up to 50 meV left. The size correction (after Kumagai and Oba) uses a static permittivity of 54.", "Aligned by the mean electrostatic potential, HSE06's valence-band top lies 0.55 eV below r²SCAN's, and its conduction-band bottom 0.21 eV above r²SCAN's, whose gap is 3.65 eV with the supercell's settings. These values leave out spin–orbit coupling, which narrows the ground state's gap by 0.59 eV. Unless it is said below, a deep level stays put while those edges move, so its depth changes by that edge's shift.", "The level (+3/+1) takes more than one electron at once (negative U), and there the charge +2 lies 0.46 eV higher. The level (+1/−1) takes more than one electron at once (negative U), and there the charge 0 lies 0.10 eV higher.", "At a charge of +3, it has 4 O at 2.08 to 2.53 Å, and one Ga atom has moved 1.5 Å away from it. At a charge of +1, it has 4 O at 2.19 to 2.61 Å and 1 Ga at 2.52 Å, and one O atom has moved 0.9 Å away from it. At a charge of −1, it has 3 O at 2.28 to 2.73 Å and 2 Ga at 2.61 to 2.70 Å, and one O atom has moved 1.7 Å off its site.", "These energies put the crystal 25 meV per atom above its competing phases of other formulas, which is within the functional's error, so it is taken as level with them, which narrows the chemical potentials' range or fixes them.", "At a charge of +2 the defect can capture an electron from the conduction-band bottom, which frees 2.27 eV. The atoms then move, by 11.0 amu^½ Å in mass-weighted distance, and give 1.20 eV to phonons, so the emission peaks at 1.07 eV. Of that relaxation, 0.29 eV is the correction for the cell's size, mostly for the ions' polarisation beyond it. The motion and its forces are only those within the cell. By the forces that set off that motion, the phonons' mean energy is 41 meV, and so the Huang–Rhys factor is 30. That makes the band 0.52 eV wide at half its height in the cold, and 0.64 eV at 300 K. The two states' parabolas cross 0.24 eV up, which is the classical barrier to capture without light. Any error in HSE06's gap passes into these energies. This capture is at the level (+2/+1), 2.14 eV above the valence-band top and 2.27 eV below the conduction-band bottom. That isn't among the levels above, since the state at a charge of +2 misses being stable by 0.46 eV where it comes nearest. In that state, with one unpaired electron and 36% of the atoms' spin on one Bi, it has 4 O at 2.09 to 2.55 Å, and one Ga atom has moved 1.3 Å away from it. Stiff modes rule the phonons' mean energy, and far softer ones the atoms' motion, so that Huang–Rhys factor can't be trusted. The electron is taken from its band's edge, though by this method it first traps itself in this crystal, by 0.34 eV, which would lower the zero-phonon line by as much. In our tests in GaN, this method's emission peaks were 0.15 to 0.9 eV too low.", "The search stops at a charge of +3, though the defect has more electrons to lose. So a level may be missing, and the formation energy too high where the Fermi level is low.", "O₂ is taken as no richer than at 1000 K and 1 bar, and all else is at 0 K. With the Fermi level less than 0.29 eV above the valence-band top its energy is below zero, so it would form until it had pushed the Fermi level back.", "The remaining notes are on the crystal's structure and ground state.", "The ground state's band edges weren't searched for again with spin–orbit coupling, so its gap with that may be too wide.", "Without spin–orbit coupling, a wide gap in r²SCAN of an oxide of Bi is typically within about 10% of the measured edge of absorption."], "on_the_method": {"known_error": "This sort of defect wasn't checked systematically, but donors' levels deeper than 0.1 eV were 0.4 eV from measured ones on average, and anion vacancies' 0.6 eV; formation energies were 0.5 eV off for Schottky and Frenkel pairs, nearly all in halides, and a like calculation of neutral oxygen vacancies was 0.8 eV off."}}, "run_times": {"this_property": ["Our DFT code, r²SCAN single point (80 atoms, 3×3×3 k-mesh): 11 s on 16 vCPUs (AMD EPYC).", "Our DFT code, HSE06 single point with band energies (80 atoms, 2×2×2 k-mesh, bands at 2 k-points): 6.7 min on 32 vCPUs (Intel Xeon).", "Our DFT code, r²SCAN single point with band energies (80 atoms, 3×3×3 k-mesh, bands at 4 k-points): 14 s on 16 vCPUs (AMD EPYC).", "Our DFT code, r²SCAN DFPT Γ-point phonons, permittivity and Born charges with their ground state (80 atoms, 3×3×3 k-mesh, further k-points of its own for the field's response): 8.0 min on 16 vCPUs (AMD EPYC).", "pydefect, finite-size charge corrections, 23 runs: 2 to 3 s each on 4 vCPUs (AMD EPYC), summing to 53 s.", "Its runs, timed or not, include those on the perfect crystal, and any on an element, but not those behind its hull of competing phases."]}}